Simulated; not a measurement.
{"material": "amorphous Sb₃₃Ge₅Te₆₂", "family": "selector and phase-change alloys", "design": {"base": "Te", "second": "Ge", "second_percent": 5, "third": "Sb", "third_percent": 33, "fourth": null, "fourth_percent": 0}, "nominal_atomic_percent": {"Ge": 5.0, "Sb": 33.0, "Te": 62.0}, "method": "One cell of this glass, which learned potentials quenched from the melt and DFT then relaxed. One cell's values scatter about the glass's. The melts were cooled under a load, which was chosen to bring six trial glasses near their measured densities. So fast a quench leaves more disorder than a real glass has, and the composition may really crystallise or unmix. VASP then calculated the cells in r²SCAN+rVV10 at one k-point, without spin. A cell counts as relaxed if no force is over 0.15 eV/Å. A learned potential proposes how the ions follow a strain or a field, and directions in which it slides are pinned. That can leave one cell's modulus a fifth too high. The moduli are Voigt's averages, an upper bound. Neighbours are counted within 0.4 Å of the sum of their covalent radii but not across four-membered rings, and their means are over the atoms. The mean bond length averages each kind of bond's median. The formation energy is from the elements' crystals and molecules, whose runs had their own cutoff and k-meshes, with no correction. The electrons' responses are plain r²SCAN's. The spectrum is of independent electrons on a finer mesh, with the empty bands raised by HSE06's shift. Tauc's line is fitted where α is 100,000 to 400,000 per cm. The index is at 1550 nm, from that spectrum alone. The index leaves out the defects' absorption, below the Tauc gap or under 0.25 eV in r²SCAN. A nearly gapless cell's index can be a fifth from the others'.", "check_against_measurements": {"summary": "Against measurements on chalcogenide films and glasses, this method's mean error, and its root-mean-square error in a change, were: density 3% low and 4% (32 cases, and 1 with no value); Young's modulus 14% low and 20% (32 cases); index 7% high and 11% (18 cases); dielectric constant κ 4% high and 24% (8 cases, and 2 with no value); Tauc gap 22% low and 29% (27 cases). Over amorphous materials of all sorts, they were 1% high and 2% for 50 bond lengths, and 1% high and 13% for 53 coordination numbers. Between like materials the Tauc gap did no better than predicting no change. There were too few cases to judge dielectric constant κ. No formation energy or thermal conductivity was compared.", "properties": {"density": {"bar": "met", "least_change_taken_as_resolved": "10%"}, "Young's modulus": {"bar": "missed, with an error in a change of 20%, against a bar of 13% and 44% for predicting no change", "least_change_taken_as_resolved": "22%"}, "refractive index": {"bar": "missed, with an error in a change of 11%, against a bar of 3.5% and 22% for predicting no change", "least_change_taken_as_resolved": "13%"}, "mean bond length": {"bar": "missed, with an error in a change of 2.7% among films, against a bar of 2% and 22% for predicting no change", "least_change_taken_as_resolved": "4%"}, "mean coordination number": {"bar": "missed, with an error in a change of 13% (15% among films), against a bar of 10% and 69% for predicting no change", "least_change_taken_as_resolved": "17%"}}, "failed": {"Tauc gap, between like materials": "an error in a change of 29%, against a bar of 9% and 24% for predicting no change"}}, "doubts": ["Its gap in r²SCAN is under 0.25 eV on the spectrum's finer mesh, and defect levels often inflate such a cell's ε∞, which here is 19.4."], "atoms_in_the_cell": {"Ge": 5, "Sb": 32, "Te": 61}, "density_g_per_cm3": 5.823, "youngs_modulus_gpa": 21.612, "mean_coordination": 2.551, "mean_bond_length_angstrom": 2.856, "formation_energy_ev_per_atom": 0.006, "static_dielectric_constant": 46.042, "refractive_index": 4.963, "tauc_gap_ev": 0.751, "bulk_modulus_gpa": 19.04, "shear_modulus_gpa": 8.244, "electronic_dielectric_constant": 19.405, "hse06_gap_between_levels_at_gamma_ev": 0.76, "failures": [], "structure_from_the_learned_potential": {"cubic_cell_side_angstrom": 14.817, "positions_angstrom": {"Ge": [[9.678, 12.249, 6.526], [2.189, 9.82, 7.127], [2.508, 6.549, 0.717], [6.249, 7.416, 0.756], [4.049, 1.054, 7.38]], "Sb": [[13.112, 14.29, 5.402], [1.146, 3.014, 13.656], [5.219, 0.198, 4.013], [12.755, 12.607, 9.362], [10.503, 2.086, 13.652], [13.518, 13.157, 1.424], [7.274, 11.674, 1.815], [0.615, 5.321, 4.415], [0.313, 1.421, 9.778], [9.355, 8.777, 13.358], [13.792, 8.788, 5.663], [1.193, 13.206, 12.301], [10.766, 6.312, 7.585], [7.911, 12.971, 12.642], [5.407, 3.082, 0.786], [13.275, 5.336, 14.679], [10.045, 8.253, 2.515], [13.563, 9.174, 14.372], [3.755, 13.88, 0.295], [13.186, 2.045, 2.279], [14.469, 8.455, 9.999], [4.734, 11.375, 9.196], [11.873, 12.756, 13.323], [12.618, 2.462, 8.535], [3.331, 3.845, 10.512], [3.979, 8.328, 12.181], [6.408, 6.487, 9.506], [4.038, 6.699, 6.243], [6.441, 1.897, 11.91], [9.28, 4.039, 10.675], [10.615, 3.516, 4.776], [9.001, 0.628, 5.062]], "Te": [[6.205, 9.504, 10.673], [0.473, 4.221, 11.174], [1.751, 10.349, 9.644], [8.445, 9.084, 6.267], [10.149, 11.326, 11.556], [10.735, 10.391, 4.874], [5.048, 5.517, 2.28], [9.608, 3.632, 7.474], [1.265, 7.817, 3.099], [6.414, 14.804, 14.683], [8.045, 3.831, 13.374], [8.055, 4.352, 3.789], [0.359, 14.551, 3.279], [12.423, 9.226, 8.138], [13.069, 7.421, 1.784], [10.667, 14.513, 7.474], [0.768, 7.341, 13.43], [3.867, 8.876, 0.326], [11.979, 7.47, 12.737], [3.18, 14.047, 5.774], [6.786, 10.631, 14.042], [2.707, 0.884, 12.731], [13.627, 2.214, 5.847], [12.47, 14.697, 11.263], [3.395, 1.649, 2.243], [0.524, 4.06, 1.82], [9.643, 13.883, 14.709], [4.608, 0.089, 9.744], [10.516, 10.352, 0.632], [6.303, 3.558, 9.471], [13.247, 10.847, 3.012], [11.652, 6.1, 4.653], [7.756, 1.969, 2.384], [8.987, 6.565, 0.477], [11.087, 3.873, 1.188], [1.014, 7.397, 7.125], [7.579, 13.005, 5.073], [3.36, 6.512, 9.634], [7.19, 9.048, 3.012], [9.37, 6.881, 10.231], [0.21, 13.755, 8.136], [6.812, 13.257, 8.995], [3.577, 4.588, 13.556], [2.092, 2.791, 7.933], [0.632, 11.065, 5.417], [13.852, 10.835, 11.577], [3.775, 12.093, 12.657], [13.417, 1.057, 14.439], [6.176, 6.638, 12.767], [3.197, 4.312, 4.884], [6.749, 6.062, 6.591], [5.927, 2.225, 6.021], [4.535, 12.122, 2.504], [4.77, 10.017, 6.698], [11.901, 3.733, 11.75], [8.85, 10.739, 8.529], [13.272, 5.232, 8.455], [3.909, 8.343, 3.864], [0.975, 12.092, 0.093], [11.083, 14.605, 3.266], [8.89, 0.813, 11.024]]}}, "structure_relaxed_by_dft": {"cubic_cell_side_angstrom": 15.087, "positions_angstrom": {"Ge": [[9.732, 12.48, 6.439], [2.387, 9.994, 7.231], [2.511, 6.675, 0.691], [6.189, 7.78, 1.45], [4.125, 1.051, 7.473]], "Sb": [[13.355, 14.515, 5.451], [1.297, 2.786, 14.13], [5.274, 0.296, 4.015], [13.014, 12.75, 9.556], [10.8, 2.182, 13.939], [13.814, 13.28, 1.52], [7.316, 12.445, 1.57], [0.532, 5.479, 4.458], [0.326, 1.294, 9.963], [9.269, 9.228, 13.731], [14.315, 9.147, 5.522], [1.081, 13.243, 12.807], [11.324, 6.413, 7.782], [8.134, 13.369, 12.806], [5.466, 3.388, 0.895], [13.439, 5.571, 14.779], [9.762, 8.47, 2.623], [13.724, 9.282, 14.674], [3.75, 14.03, 0.27], [13.359, 2.164, 2.253], [14.845, 8.722, 9.898], [4.926, 11.505, 9.294], [12.126, 12.967, 13.492], [13.012, 2.452, 8.628], [3.414, 3.777, 10.776], [4.179, 8.309, 12.098], [6.643, 6.435, 9.755], [4.165, 6.75, 6.368], [6.689, 1.975, 11.914], [9.661, 4.095, 10.9], [10.776, 3.8, 4.846], [9.193, 0.739, 4.905]], "Te": [[6.394, 9.641, 10.809], [0.682, 4.112, 11.672], [1.93, 10.569, 9.754], [8.594, 9.005, 6.813], [10.33, 11.541, 11.846], [10.664, 10.355, 5.089], [5.005, 5.698, 2.611], [9.891, 3.95, 7.556], [1.171, 7.968, 3.102], [6.475, 14.916, 15.079], [8.245, 3.85, 13.47], [8.086, 4.314, 3.999], [0.239, 15.043, 3.131], [12.851, 9.601, 8.081], [13.26, 7.492, 1.781], [11.07, 14.473, 7.487], [0.781, 7.57, 13.735], [4.146, 8.824, 0.131], [12.047, 7.611, 13.078], [3.255, 14.357, 5.797], [6.87, 10.959, 14.266], [2.753, 0.69, 12.952], [13.951, 2.172, 5.962], [12.59, 14.901, 11.418], [3.504, 1.779, 2.214], [0.435, 4.156, 1.894], [9.918, 14.135, 14.893], [4.653, 0.025, 9.823], [10.616, 10.478, 0.804], [6.524, 3.551, 9.492], [13.209, 11.257, 3.44], [11.895, 6.37, 4.886], [8.023, 1.879, 2.508], [8.495, 6.926, 0.446], [11.189, 4.141, 1.0], [1.108, 7.627, 7.209], [7.658, 13.425, 5.043], [3.376, 6.433, 9.843], [7.182, 9.559, 3.174], [9.552, 6.86, 10.416], [0.155, 13.992, 8.263], [6.913, 13.479, 9.18], [3.627, 4.533, 14.009], [2.152, 2.775, 8.225], [0.953, 11.343, 5.501], [14.157, 10.968, 11.751], [3.703, 12.187, 12.99], [13.609, 1.094, 14.718], [6.315, 6.553, 12.704], [3.068, 4.398, 5.027], [6.914, 6.213, 6.484], [5.944, 2.307, 6.069], [4.638, 12.36, 2.539], [4.97, 10.126, 6.808], [12.227, 3.783, 12.032], [9.102, 11.159, 8.603], [13.808, 5.158, 8.65], [3.789, 8.513, 4.095], [1.022, 12.087, 0.346], [11.295, 14.757, 3.341], [9.092, 0.737, 11.144]]}}, "run_times": ["melt and quench on a learned NEP in LAMMPS, and an anneal on PET-MAD-S 1.6, 6 runs (98 to 102 atoms): 920 to 996 s each on 4 vCPUs (Intel Xeon).", "r²SCAN+rVV10 relaxation in VASP, 6 runs (98 to 102 atoms): 583 to 1,821 s each on 16 vCPUs (AMD EPYC, Intel Xeon).", "r²SCAN response to a field in VASP, 3 runs (98 to 102 atoms): 1,963 to 6,406 s each on 16 vCPUs (AMD EPYC, Intel Xeon).", "r²SCAN+rVV10 force constants in VASP, 3 runs (98 to 102 atoms): 505 to 603 s each on 16 vCPUs (AMD EPYC, Intel Xeon).", "r²SCAN+rVV10 elastic constants in VASP, 6 runs (98 to 102 atoms): 1,008 to 2,151 s each on 16 vCPUs (AMD EPYC, Intel Xeon).", "HSE06 levels in VASP, 4 runs (98 to 102 atoms): 163 to 291 s each on 16 vCPUs (AMD EPYC, Intel Xeon).", "r²SCAN optical spectrum in VASP, 4 runs (98 to 102 atoms): 449 to 833 s each on 16 vCPUs (AMD EPYC, Intel Xeon).", "r²SCAN response to a field in VASP, with no result: 172 s on 16 vCPUs (Intel Xeon)."]}